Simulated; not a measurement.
{"formula": "PdAsS", "space_group": "Pmn2_1", "property": "orbital make-up of the electronic states", "method": {"name": "r²SCAN, with Löwdin's projections of the states", "program": "our DFT code", "known_error": "In our tests on 61 crystals, our DFT code and VASP agreed within 0.05 eV on a centre and 1 point on a share nine times in ten, but another choice of orbitals often changes a share by 10 to 60% of itself, and typically moves a centre by 0.1 eV, or by 0.3 for an early metal's d and 0.7 for a metal's p."}, "notes": ["Our DFT code projects the states on free atoms' orbitals, made orthogonal by Löwdin's method, and our own script averages over energy, so counts and shares are approximate.", "A shell's centre is the mean energy of the middle 80% of its filled states, over all its element's atoms, and its marks are the means around their 10% and 90% points. Its count includes its share of the bonds, so a formally empty shell has one too.", "Energies are from the Fermi level, and states are counted down to −12 eV, or −17 for As 4s, As 4p and S 3p. A shell may have gaps between its marks, so its centre is a mean and needn't be a level. Weight in a distant band can pull a mark far out, and the centre too.", "Densities of states are of both spins, and are converged to about 5%, except beside narrow peaks and in dips. Those at the Fermi level are averaged over about 0.1 eV, so beside a steep edge they take in its tail.", "The rest of the states lies in shells that aren't named, such as most elements' outer s, or in no orbital, as between the atoms. Most metals' empty p shells aren't projected on, so their neighbours' counts and shares take in part of that weight."], "caution": "The crystal's structure or ground state is in some doubt; see the notes after the results.", "structure": {"cell": {"a": 3.814, "b": 4.897, "c": 5.932}, "sites": [["Pd", "2a", 0, 0.2461, 0], ["As", "2a", 0, 0.0543, 0.3863], ["S", "2a", 0, 0.4286, 0.612]], "relaxed_in": "r²SCAN", "starting_structure": "a calculated one from the Alexandria database"}, "values": {"filled_shells": {"Pd 4d": {"electrons_per_atom": 9.0, "centre_eV": -3.87, "lower_mark_eV": -5.9, "upper_mark_eV": -2.1}, "As 4s": {"electrons_per_atom": 1.7, "centre_eV": -11.31, "lower_mark_eV": -14.8, "upper_mark_eV": -4.5}, "As 4p": {"electrons_per_atom": 3.1, "centre_eV": -4.32, "lower_mark_eV": -8.1, "upper_mark_eV": -1.5}, "S 3p": {"electrons_per_atom": 4.5, "centre_eV": -4.26, "lower_mark_eV": -7.1, "upper_mark_eV": -1.5}}, "states_at_the_fermi_level_per_eV_per_atom": 0.55, "mean_states_per_eV_per_atom_in_ranges_from_the_fermi_level": {"−1.5 to 0 eV": 0.28, "−0.3 to 0 eV": 0.55, "0 to 0.3 eV": 0.43, "0 to 1.5 eV": 0.41}, "shares_at_the_fermi_level_percent": {"Pd 4d": 37, "S 3p": 27, "As 4p": 21, "As 4s": 9, "the rest": 6}, "states_at_the_fermi_level_per_eV_per_atom_of_its_element": {"Pd 4d": 0.61, "As 4s": 0.15, "As 4p": 0.35, "S 3p": 0.45}}, "ground_state": {"method": "r²SCAN", "program": "our DFT code", "energy_above_hull_meV_per_atom": 26, "magnetic_order": "none"}, "notes_on_the_results": {"notes": ["Within 1.5 eV of the Fermi level the density of states, per eV and atom and averaged over about 0.1 eV, is highest (0.61) at −0.10 eV. Within 1.5 eV of the Fermi level it is lowest (0.096) at −1.00 eV.", "The remaining notes are on the crystal's structure and ground state.", "The crystal lies 26 meV per atom above another structure of this formula, a measured one (COD 9012262) in space group P2_13."]}, "run_times": {"this_property": ["Our DFT code, r²SCAN single point with density of states (6 atoms, 378 k-points, 2,618-point k-mesh for the density of states): 27 s on 16 vCPUs (Intel Xeon)."]}}